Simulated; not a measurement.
{"formula": "WFe4Pd", "space_group": "F-43m", "property": "relaxed structure and formation energy", "method": {"name": "r²SCAN", "program": "dft", "known_error": "On magnetic metals in our tests, it missed measured formation enthalpies by 0.08 eV per atom and volumes by 2% on average. Its competing phases and elements may have used any of our builds. Put on one zero, their energies agreed within 0.13 meV per atom in nine of ten, but about one magnetic run in fifty ended in another state."}, "notes": ["A learned potential took the relaxation's first steps, and DFT finished it. No distortion of lower symmetry was looked for, except any that an order of spins or orbitals brings, so the crystal may be unstable against one.", "The values with spin–orbit coupling rest on a further run, with no atom moved and the spins started along c. All the others leave it out.", "The hull is built from a list of measured and predicted phases of these elements, in the same method. Most of those were relaxed by a learned potential and then loosely by DFT, which in a few left the potential's cell as it was.", "In our tests the cohesive energies of 22 transition metals missed by 0.4 eV per atom on average, and a compound carries its elements' errors in proportion.", "The states at the Fermi level are averaged over about 0.1 eV.", "The formation energy is relative to bcc W, ferromagnetic bcc Fe and fcc Pd (ferromagnetic in r²SCAN, unlike the real metal; the moments lower that metal by about 10 meV per Pd atom).", "Our list of phases has no other structure of this formula, so none was compared.", "r²SCAN puts the magnetic metals Cr, Fe and Co too low in energy beside many of their compounds, so one that has been made can seem unstable, most of all where that element is among its competing phases. In our tests, the formation energies of CoSb, Co₂P, Zr₂Co, HfCo₂, FeGe, FeSi and Cr₃Si lay about 0.1 to 0.2 eV per atom above measured ones, but those of Pt's alloys with Cr or Fe (CrPt₃, FePt, FePt₃ and Fe₃Pt) lay about as far below.", "The magnetic orders were compared without spin–orbit coupling, which is strong on W, and can change which is lowest.", "r²SCAN can give a metal moments that are too large, or that the real one lacks, and can choose the wrong order."], "values": {"formation_energy_eV_per_atom": 0.111, "energy_above_hull_meV_per_atom": 158, "cohesive_energy_eV_per_atom": 5.01, "band_gap_eV": 0.0, "states_at_fermi_level_per_eV_per_atom": 0.69, "unenhanced_sommerfeld_coefficient_mJ_per_K2_per_mol_of_atoms": 1.63, "density_g_per_cm3": 11.21, "volume_Å3_per_atom": 12.68, "magnetic_order": "ferrimagnetic", "kind_of_order_is_decided_in_this_method": true, "net_moment_μB_per_formula_unit": 8.45, "formation_energy_with_spin_orbit_eV_per_atom": 0.118, "band_gap_with_spin_orbit_eV": 0.0, "states_at_fermi_level_with_spin_orbit_per_eV_per_atom": 0.71, "dimensions_of_bonding": 3, "is_polar": false, "nearest_neighbours_Å": {"Fe–Fe": 2.36, "Fe–Pd": 2.79, "W–Fe": 2.79}, "neighbours": {"W": "12 Fe at 2.79 Å and 4 Pd at 2.91 Å", "Fe": "6 Fe (3 at 2.36 and 3 at 2.40 Å), 3 W at 2.79 Å and 3 Pd at 2.79 Å [icosahedron]", "Pd": "12 Fe at 2.79 Å and 4 W at 2.91 Å"}, "lowest_mixture_of_other_formulas": [{"formula": "Fe3Pd", "space_group": "P4/nmm", "share_of_atoms": 0.667, "formation_energy_eV_per_atom": -0.07, "structure_is_from": "our own calculations"}, {"formula": "Fe", "share_of_atoms": 0.167}, {"formula": "W", "share_of_atoms": 0.167}], "energy_above_that_mixture_meV_per_atom": 158}, "structure": {"cell": {"a": 6.727}, "sites": [["W", "4a", 0, 0, 0], ["Fe", "16e", 0.6259, 0.6259, 0.6259], ["Pd", "4c", 0.25, 0.25, 0.25]], "relaxed_in": "r²SCAN", "before_relaxation": {"source": "a calculated one from the Alexandria database", "space_group": "F-43m", "cell": {"a": 6.678}, "sites": [["W", "4a", 0, 0, 0], ["Fe", "16e", 0.6246, 0.6246, 0.6246], ["Pd", "4c", 0.25, 0.25, 0.25]]}}, "run_times": {"relaxation_and_ground_state": ["The learned potential PET-OMat, first guess at the structure, which DFT may not use (6 atoms): 7 s on 4 vCPUs (Intel Xeon).", "r²SCAN single point (6 atoms, 5×5×5 k-mesh, spin-polarised): 14 s on 4 vCPUs (AMD EPYC).", "r²SCAN relaxation (6 atoms, 8×8×8 k-mesh, spin-polarised, 8 steps): 25 s on 4 vCPUs (AMD EPYC).", "r²SCAN relaxation (12 atoms, 256 k-points, spin-polarised, 6 steps): 36 s on 16 vCPUs (AMD EPYC).", "r²SCAN single point, 12 runs: from 6 s (6 atoms, 8×8×8 k-mesh, light settings) to 42 s (6 atoms, 8×8×8 k-mesh, spin-polarised, light settings) on 4 vCPUs (AMD EPYC), summing to 4.2 min.", "r²SCAN single point, 2 runs (12 atoms, spin-polarised): 16 s (256 k-points, light settings) and 28 s (576 k-points) on 16 vCPUs (AMD EPYC).", "r²SCAN single point with band energies (6 atoms, 11×11×11 k-mesh, bands at 108 k-points, spin-polarised): 33 s on 4 vCPUs (AMD EPYC).", "r²SCAN single point with density of states (6 atoms, 6×6×6 k-mesh, 12×12×12 k-mesh for the density of states, spin-polarised): 14 s on 4 vCPUs (AMD EPYC).", "r²SCAN+SOC single point with density of states (6 atoms, 6×6×6 k-mesh, 12×12×12 k-mesh for the density of states): 26 s on 16 vCPUs (AMD EPYC).", "Together these used 51 vCPU-minutes."]}}